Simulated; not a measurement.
{"material": "amorphous B₄₆H₂₉C₁₅N₁₀ at 2.484 g/cm³", "nominal_atomic_percent": {"B": 46.0, "C": 15.0, "H": 29.0, "N": 10.0}, "how_its_cells_were_made": "Learned potentials (NEPs) cooled 6 melts of about 126 atoms (starting temperature 3400 to 4000 K) at 120 to 560 K/ps, at the stated density. Of several coolings of each, the amorphous one of lowest energy was annealed by the learned potential PET-MAD. The amorphous ones were 6 from NEP89. VASP, in r²SCAN+rVV10 without spin, then relaxed each glass's atoms at 0 K. Springs hindered gas molecules from forming while it was hot. The density is an input. So fast a quench leaves far more dangling bonds than a real film has, and the composition may really crystallise or unmix.", "cell": "Number 5 of 6. One cell's values scatter about the glass's.", "atoms_in_the_cell": {"B": 57, "C": 18, "H": 36, "N": 13}, "structure": {"method": "A learned potential's quench, last relaxed in r²SCAN+rVV10 by our DFT code.", "cubic_cell_side_angstrom": 8.889, "positions_angstrom": {"B": [[3.37, 2.4, 8.33], [3.1, 2.09, 6.45], [1.11, 2.17, 7.32], [6.98, 3.4, 7.68], [0.49, 4.85, 2.13], [7.32, 1.74, 8.77], [7.76, 1.43, 4.83], [5.96, 6.96, 0.49], [8.73, 0.14, 5.47], [4.93, 8.04, 3.04], [4.49, 0.1, 7.95], [4.48, 5.57, 0.95], [0.32, 7.9, 8.22], [3.15, 5.61, 8.29], [6.18, 1.71, 2.48], [8.43, 2.33, 7.75], [1.41, 0.22, 5.99], [8.55, 4.07, 7.96], [4.74, 1.58, 3.43], [1.79, 5.96, 0.17], [1.8, 6.09, 1.81], [4.7, 1.63, 0.15], [0.3, 3.75, 3.43], [4.35, 3.25, 0.5], [8.19, 3.62, 1.99], [0.08, 5.56, 7.45], [2.7, 3.01, 3.35], [1.76, 4.49, 0.95], [0.43, 0.55, 1.52], [0.23, 3.9, 0.65], [6.08, 0.88, 4.32], [7.47, 5.46, 4.38], [1.55, 2.76, 0.81], [4.99, 4.02, 3.9], [2.24, 4.73, 2.83], [6.02, 2.7, 0.35], [5.43, 4.78, 2.49], [7.66, 8.21, 6.32], [6.51, 7.46, 5.14], [8.77, 2.24, 0.94], [3.77, 6.0, 4.55], [3.5, 5.91, 2.23], [7.01, 4.96, 1.75], [7.7, 1.04, 6.56], [6.22, 4.24, 5.18], [3.02, 6.85, 0.86], [6.47, 3.31, 1.9], [6.13, 0.03, 6.35], [2.79, 3.37, 1.78], [6.2, 5.87, 5.62], [1.79, 7.07, 6.52], [6.35, 1.65, 5.78], [3.72, 7.41, 6.14], [2.78, 0.17, 2.32], [1.16, 4.95, 5.34], [8.46, 6.83, 0.91], [7.26, 5.22, 8.12]], "C": [[6.64, 0.33, 1.77], [1.32, 2.64, 3.83], [4.11, 1.45, 7.36], [3.14, 8.47, 0.94], [4.83, 5.03, 5.13], [4.53, 0.13, 0.61], [0.31, 6.38, 2.2], [2.26, 5.44, 4.33], [3.01, 6.24, 6.93], [5.51, 8.26, 1.53], [5.01, 8.03, 6.98], [6.19, 3.15, 6.32], [1.33, 0.06, 2.67], [6.47, 5.95, 7.13], [7.27, 0.32, 0.39], [8.56, 8.51, 0.56], [5.62, 6.92, 7.81], [4.25, 4.59, 8.62]], "H": [[8.84, 6.64, 5.63], [8.5, 1.63, 2.01], [2.26, 7.85, 4.51], [2.18, 8.61, 7.86], [2.95, 5.34, 6.35], [7.96, 7.63, 7.36], [5.17, 3.35, 6.61], [4.71, 6.33, 7.81], [1.49, 4.06, 6.06], [8.39, 3.78, 5.28], [4.27, 7.07, 5.15], [5.2, 6.44, 1.31], [1.73, 6.33, 3.97], [6.14, 3.79, 8.63], [6.29, 3.61, 4.07], [3.3, 3.25, 6.21], [5.03, 1.87, 6.95], [1.04, 0.26, 3.7], [4.99, 4.64, 7.84], [4.3, 4.59, 5.95], [7.98, 6.56, 4.44], [1.22, 2.46, 4.88], [6.65, 8.64, 8.61], [3.94, 2.67, 5.0], [2.36, 0.05, 0.35], [0.04, 6.77, 3.17], [8.22, 0.37, 4.28], [3.11, 7.34, 3.37], [7.35, 8.72, 2.44], [4.06, 3.31, 1.74], [8.12, 2.35, 4.23], [1.21, 7.87, 2.53], [1.01, 1.76, 3.34], [4.9, 1.76, 2.2], [3.48, 0.24, 4.27], [6.66, 6.65, 2.85]], "N": [[0.65, 6.14, 6.17], [7.15, 5.96, 0.62], [3.86, 0.36, 3.32], [1.38, 8.3, 7.33], [8.68, 4.49, 4.61], [2.01, 2.4, 8.41], [4.08, 2.81, 3.99], [0.48, 6.46, 8.57], [1.82, 1.61, 6.23], [5.99, 8.27, 4.11], [2.44, 8.12, 5.46], [3.98, 6.83, 3.28], [6.69, 5.65, 3.02]]}}, "density": {"method": "It's an input.", "g_per_cm3": 2.48}, "pressure": {"method": "The static pressure at that density, in r²SCAN+rVV10 by our DFT code.", "known_error": "It was within 1.5 GPa of VASP's in 19 films. It depends on the quench, and isn't a prediction of a deposited film's stress.", "caution": "Some of these results are doubtful; see the notes after them.", "gpa": 26.8, "notes_on_the_results": {"caution": ["At this density the quenched network is strongly compressed, so the values below aren't those of a film that is free of stress."]}}, "thermal_conductivity": {"method": "Calculated by the harmonic theory of Allen and Feldman, in r²SCAN+rVV10 without spin, by our plane-wave PAW DFT code. That relaxed the cell's atoms again at its volume, to 0.003 eV/Å, and found its force constants by perturbation theory, at 500 eV and the k-point (¼, ¼, ¼). They were interpolated to 4×4×4 wavevectors, with the long-ranged forces of the Born charges. A mode's diffusivity sums its couplings to the others by the heat flux, and we gave that sum's delta function a Gaussian's standard deviation of 2.4 meV, which is four spacings of the lower half of the modes. The modes have Bose–Einstein statistics, and the structure is frozen at every temperature. Anharmonicity, the long free paths of sound waves, any electrons' heat and a film's interfaces are left out.", "known_error": "It failed its check, and can read far too low. For 17 films of silicon nitride, silicon and carbon at room temperature, it gave a median 0.7 of the measured value, and 0.4 to 1.0 for eight in ten. It told them apart no better than one constant does. Hydrogenated silicon came out at a third of the measured value, and a bulk diamond-like carbon at under a tenth. Three carbon films read 0.8 to 1.5 at room temperature, and 0.4 to 0.9 at 100 K.", "cautions": ["Some of these results are doubtful; see the notes after them."], "at_300_k_w_per_m_k": 1.53, "along_x_y_and_z_at_300_k_w_per_m_k": [1.65, 1.53, 1.42], "by_temperature_w_per_m_k": {"100 K": 0.424, "150 K": 0.761, "200 K": 1.07, "250 K": 1.33, "300 K": 1.53, "400 K": 1.84, "500 K": 2.03, "600 K": 2.16}, "notes_on_the_results": {"cautions": ["In this cell, halving or doubling the Gaussian changes the value at 100 K by 31%."]}}, "dielectric_response": {"method": "Perturbation theory in r²SCAN+rVV10 by our DFT code, on a shifted 2×2×2 mesh, with the ions' part from the harmonic modes at Γ. One soft mode can dominate that part in a cell.", "known_error": "These weren't checked against measurements, and defect levels in a quenched cell's gap can inflate them. In 16 cells the electronic constant was a median 7% above that of a method in VASP, and the static one 11%.", "electronic_dielectric_constant": 9.68, "static_dielectric_constant": 13.0, "mean_born_charges_e": {"B": 0.81, "C": -1.23, "H": 0.07, "N": -2.03}}, "run_times": ["r²SCAN+rVV10 relaxation, perturbation theory with a field and Allen–Feldman sums in our DFT code (124 atoms): 395 s on 16 vCPUs (AMD EPYC)."]}